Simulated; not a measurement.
{"formula": "CaMg2AgAu4", "space_group": "R-3m", "property": "electric field gradients and quadrupole couplings", "method": {"name": "r²SCAN", "program": "dft", "known_error": "These runs use's own PAW data, which differ from the ground state's."}, "notes": ["The gradients are for atoms at rest. Vzz is the tensor's principal value of largest size. A coupling is the size of eQVzz/h, for the isotope's tabulated quadrupole moment Q (Stone, IAEA, INDC(NDS)-0833, 2021). A site's number counts its element's sites in the structure's order.", "Spin–orbit coupling is left out, which can move the gradients at and beside Au. In our tests it moved some heavy elements' by next to nothing, and Bi's in Bi₂Se₃ by over half."], "caution": "Some of these results are doubtful; see the notes after them.", "structure": {"cell": {"a": 4.626, "c": 25.558}, "sites": [["Ca", "3a", 0, 0, 0], ["Mg", "6c", 0, 0, 0.2384], ["Ag", "3b", 0, 0, 0.5], ["Au", "6c", 0, 0, 0.1226], ["Au", "6c", 0, 0, 0.3921]], "relaxed_in": "r²SCAN", "starting_structure": "a calculated one from the Alexandria database"}, "values": {"sites": {"Ca": {"Vzz_1e21_V_per_m2": -0.66, "asymmetry": 0.0, "isotope": "43Ca", "quadrupole_coupling_size_MHz": 0.655, "highest_NQR_line_MHz": 0.14}, "Mg": {"Vzz_1e21_V_per_m2": 1.58, "asymmetry": 0.0, "isotope": "25Mg", "quadrupole_coupling_size_MHz": 7.61, "highest_NQR_line_MHz": 2.28}, "Ag": {"Vzz_1e21_V_per_m2": -1.21, "asymmetry": 0.0}, "Au1": {"Vzz_1e21_V_per_m2": 8.69, "asymmetry": 0.0, "Vzz_axis": "along c (towards a neighbouring Mg)", "isotope": "197Au", "quadrupole_coupling_size_MHz": 115, "highest_NQR_line_MHz": 57.5}, "Au2": {"Vzz_1e21_V_per_m2": -5.47, "asymmetry": 0.0, "Vzz_axis": "along c (towards a neighbouring Ag)", "isotope": "197Au", "quadrupole_coupling_size_MHz": 72.4, "highest_NQR_line_MHz": 36.2}}}, "ground_state": {"method": "r²SCAN", "program": "dft", "energy_above_hull_meV_per_atom": 91, "magnetic_order": "none"}, "notes_on_the_results": {"notes": ["By Löwdin's projections in the DFT code, Au1's d orbitals hold 9.81 electrons, and dxy + dx²−y² − (dxz + dyz)/2 − dz² is +0.01, with z along the axis of Vzz; Au2's d orbitals hold 9.78 electrons, and dxy + dx²−y² − (dxz + dyz)/2 − dz² is −0.01, with z along the axis of Vzz. These counts move charge from anions to cations, so they compare only between sites with like neighbours, and to about 0.03 electron. A positive imbalance makes Vzz more positive, but uneven p orbitals, which aren't counted, often outweigh it.", "The gradient at Au1 and Au2 is less sure than the known error says. Those of linear gold(I) were 11 to 38% too small, and those of square-planar gold(III) up to 1.9 mm/s off, most of all where the measured one is near zero.", "At Ca, Mg and Ag, a coarser mesh of k-points may change the gradient by up to a quarter, or by 0.04 × 10²¹ V/m² where it is small."]}, "run_times": {"this_property": ["r²SCAN single point with electric field gradients (8 atoms, 2,916 k-points): 2.4 min on 4 vCPUs (Intel Xeon).", "r²SCAN single point with electric field gradients on a coarser k-mesh as a check (8 atoms, 1,372 k-points): 39 s on 4 vCPUs (Intel Xeon).", "r²SCAN single point (8 atoms, 578 k-points): 23 s on 4 vCPUs (AMD EPYC).", "Together these used 14 vCPU-minutes."]}}